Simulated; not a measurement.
{"step": "Al(N(CH3)2)F* → AlF* + N(CH3)2*", "face": "RuAl(100)", "about": "Part of a network of reactions for the thermal atomic layer deposition of RuAl on itself. The slab was cut from the crystal at rev-vdW-DF2's lattice (a = 2.993 Å), and is 8.8 Å thick, with its lowest 57% of atoms held and Al outermost. In rev-vdW-DF2 it had the lowest surface energy of 8 endings of 5 low-index faces that aren't polar, each in its smallest cell, at chemical potentials midway between those of the film's equilibria with its two neighbouring solids. In rev-vdW-DF2's tests of this slab with Cl, CO and an adatom, a finer k-mesh than the energies' moved an energy of adsorption by up to 0.02 eV (0.9%), a wider cell (where the site was the same) by 0.02 eV (0.9%), and more held layers by 0.02 eV (1.2%), where the percentages are of those energies' mean size.", "method": "Plane-wave PAW DFT in our DFT code. rev-vdW-DF2 made the structures and vibrations, from starts that learned potentials proposed, and r²SCAN+rVV10, optB88-vdW and RPBE are single points on those structures. optB88-vdW is close kin to rev-vdW-DF2, so their agreement shows little, and RPBE has no dispersion, so it binds large fragments too weakly. A star marks what is adsorbed. Each fragment is alone in its cell on a clean face, where a film that grows is crowded and rough. Energies are electronic, with no zero-point energy unless they say so. The slab is Al48Ru36, with its lowest 48 atoms held, in a cell of 1.07 nm² by 25 Å, with a dipole correction. Its k-mesh is 2×2 shifted for structures and 3×3 for energies, which are extrapolated from a Gaussian smearing of 0.2 eV. Each energy had a search for lower electronic states. rev-vdW-DF2's also tested for a magnet, and the other methods have spin only where it found one. Wavenumbers are with the slab held still, so by the reduced mass the stretch of a bond to one of its atoms is too low, by up to about half where that atom is much the lighter. Reactants and products are each at their lowest found, and apart, from runs that aren't among those timed here. Atoms count as bonded within 1.22 times the sum of their covalent radii plus 0.1 Å, and hollows of different stacking aren't told apart.", "search": "The learned potential PET-MAD began 18 scans and 40 guesses with the bonds half made, and refined the lowest, which it also tried at 24 other places. Another learned potential climbed from 32 copies of the lowest tops. DFT tried 1 of the lowest paths, and a lower one may exist. Moves between sites and conformers are taken to be faster than the step. One calculator jumped between all these structures, which is the likely cause of any warning on its trajectory's energy.", "known_errors": ["Against 15 barriers of small molecules on Ru, Rh, Ir and NiAl, derived from measurements (three are those of functionals that match molecular beams, one of them RPBE), the mean absolute error was 0.41 eV (46% of the mean size) in rev-vdW-DF2, 0.50 (55%) in r²SCAN+rVV10, 0.35 (39%) in optB88-vdW and 0.16 (18%) in RPBE. On average rev-vdW-DF2 put the 7 from the gas 0.56 eV (77%) too low, the 5 splittings on the surface 0.29 eV (31%) too low and the 3 recombinations 0.28 eV (22%) too high. In rev-vdW-DF2, 29 differences between them of over 0.2 eV (0.87 on average) were 58% off, and 86% had the right sign. So rev-vdW-DF2 missed our pass mark (0.2 eV and 25%, with differences under 50% off and 85% right in sign). RPBE met it. Trends between faces are barely tested. No measured case had a halogen, a precursor or a large ligand, or was on Mo or a silicide.", "In all 26 whole reactions that were checked against tabulated enthalpies (of metal halides, carbonyls and RuO₄), all four methods put the way from the gaseous precursor to the film too far uphill, by a mean 1.6 to 1.9 eV a molecule (47% to 57% of the mean size). Their spread doesn't show this error, and how it's shared among the steps is unknown.", "A random 162 steps were searched again on PET-MAD alone, about three times as hard and from another seed. In rev-vdW-DF2 its top was over 0.1 eV lower (about 14% of a typical barrier) in 24, and that much higher in 11. Only 10 of the lower ones were converged saddles that lead to the products, and those were at most 0.5 eV lower.", "As a test of the program alone, VASP made r²SCAN+rVV10 single points on the same structures for 1099 steps of smaller fragments without spin. Its barriers differed from our DFT code's by a mean 0.004 eV (0.6% of their mean size), and by at most 0.03."], "outcome": "The top is a saddle that was converged on DFT's forces, with a negative curvature along its mode. DFT relaxations from its two sides gave the structures before and after it. Those could stop at 0.05 eV/Å, so either may be a shelf and no true minimum.", "top_above_the_reactants_eV": {"rev-vdW-DF2": 1.1, "r²SCAN+rVV10": 1.3, "optB88-vdW": 1.09, "RPBE": 1.0, "range": "0.30 eV, 27% of their mean size (0.21 eV without RPBE)"}, "reaction_energy_eV": {"rev-vdW-DF2": 0.75, "r²SCAN+rVV10": 1.01, "optB88-vdW": 0.74, "RPBE": 0.6, "range": "0.41 eV, 53% of their mean size (0.27 eV without RPBE)", "signs": "agree"}, "rates": {"about": "By transition-state theory, at kT/h over the highest in free energy of the top and the two sides, with no tunnelling, diffusion or count of equivalent paths. Where two fragments meet, a constant is per site, and is to be multiplied by both coverages. The adsorbate's atoms vibrate harmonically on a rigid slab, with imaginary modes and those under 50 cm⁻¹ raised to that, which understates the entropy of what is loosely bound.", "°C": [200, 300, 400], "forward": {"rev-vdW-DF2_zero_point_change_to_the_top_eV": -0.07, "rev-vdW-DF2_prefactor_over_the_top_at_300_°C_per_s": "2.4e+13", "log10_rate_constant_per_s": {"rev-vdW-DF2": [2.3, 4.3, 5.7], "r²SCAN+rVV10": [0.2, 2.5, 4.2], "optB88-vdW": [2.4, 4.4, 5.8], "RPBE": [3.4, 5.2, 6.5], "range": [3.2, 2.7, 2.3], "range_without_RPBE": [2.2, 1.9, 1.6]}}, "backward": {"rev-vdW-DF2_zero_point_change_to_the_top_eV": -0.03, "rev-vdW-DF2_prefactor_over_the_top_at_300_°C_per_s": "5.2e+12", "log10_rate_constant_per_s": {"rev-vdW-DF2": [9.3, 9.9, 10.3], "r²SCAN+rVV10": [9.9, 10.4, 10.8], "optB88-vdW": [9.2, 9.9, 10.3], "RPBE": [8.7, 9.5, 10.0], "range": [1.2, 0.9, 0.8], "range_without_RPBE": [0.7, 0.5, 0.5]}}}, "in_rev-vdW-DF2": {"apart": {"Al(N(CH3)2)F*": "Al to 4 Al and 1 Ru; N to 1 Al; F to 1 Al", "AlF*": "Al to 4 Al; F to 1 Al", "N(CH3)2*": "N to 2 Al"}, "along_the_path": {"before": {"eV_against_the_top_on_the_structures_mesh": -1.12, "parting_Al1–N6_Å": 2.02, "bonded": "Al to 4 Al and 1 Ru; N to 1 Al; F to 1 Al"}, "top": {"eV_against_the_top_on_the_structures_mesh": 0.0, "parting_Al1–N6_Å": 3.19, "bonded": "Al to 4 Al and 1 Ru; N to 1 Al; F to 1 Al"}, "after": {"eV_against_the_top_on_the_structures_mesh": -0.3, "parting_Al1–N6_Å": 3.82, "bonded": "Al to 4 Al and 1 Ru; N to 2 Al; F to 1 Al"}}, "at_the_top": {"bonds_to_the_slab_Å": {"Al1–Al(s)": [2.64, 2.79, 2.85, 2.98], "Al1–Ru(s)": [2.83], "N6–Al(s)": [1.93], "F11–Al(s)": [1.86]}, "own_bonds_Å": {"C2–N6": 1.46, "N6–C7": 1.46, "Al1–F11": 1.9}, "bader_charge_e": -1.18, "bader_charges_e": {"Al1": 0.65, "C2": 0.34, "N6": -1.36, "C7": 0.32, "F11": -0.99}, "work_function_eV": {"clean": 3.36, "with_it": 3.75}, "d_band_centre_of_the_bonded_atoms_when_clean_eV": -1.24, "largest_move_of_a_slab_atom_Å": 0.3, "wavenumbers_cm-1": "135i 89 98 117 134 142 159 171 208 258 265 282 313 415 483 915 1022 1064 1105 1118 1197 1373 1388 1397 1413 1430 1446 2843 2847 2879 2889 2904 2953", "structure_Å": "Al1 0.00 0.00 1.82; C2 0.44 -3.85 2.84; H3 1.09 -4.53 3.43; H4 -0.21 -4.49 2.22; H5 -0.22 -3.32 3.55; N6 1.22 -2.94 2.02; C7 2.21 -2.28 2.87; H8 1.75 -1.70 3.69; H9 2.83 -1.59 2.28; H10 2.88 -3.03 3.34; F11 -1.75 -0.72 1.99; Ru(s) 0.04 -0.31 -1.00; Al(s) -0.37 1.93 0.06; Al(s) 2.21 0.16 0.03; Al(s) -2.12 -0.75 0.16; Al(s) 0.60 -2.46 0.25"}}, "run_times": ["a search for a fragment's poses with the learned potential PET-MAD (95 atoms): 521 s on 16 vCPUs (AMD EPYC).", "a search for a step's saddles with the learned potential PET-MAD (95 atoms): 845 s on 16 vCPUs (AMD EPYC).", "rev-vdW-DF2 search for a saddle and its ends in our DFT code, with the learned potential PET-MAD choosing the steps (95 atoms): 558 s on 16 vCPUs (Intel Xeon).", "rev-vdW-DF2 relaxation of a slab in our DFT code (84 atoms): 28 s on 16 vCPUs (AMD EPYC).", "rev-vdW-DF2 single point on a slab in our DFT code, with a search for lower electronic states, 3 runs (84 to 95 atoms): 19 to 311 s each on 16 vCPUs (AMD EPYC, Intel Xeon).", "r²SCAN+rVV10 single point on a slab in our DFT code, with a search for lower electronic states, 2 runs (84 to 95 atoms): 89 to 298 s each on 16 vCPUs (AMD EPYC, Intel Xeon).", "optB88-vdW single point on a slab in our DFT code, with a search for lower electronic states, 2 runs (84 to 95 atoms): 42 to 59 s each on 16 vCPUs (AMD EPYC, Intel Xeon).", "RPBE single point on a slab in our DFT code, with a search for lower electronic states, 2 runs (84 to 95 atoms): 21 to 33 s each on 16 vCPUs (AMD EPYC).", "searches for saddles and their ends with a learned potential, and not DFT (95 atoms): 11 s on one shared H100.", "rev-vdW-DF2 force constants of an adsorbate by finite differences in our DFT code, 2 runs (95 atoms): 523 to 831 s each on 16 vCPUs (AMD EPYC, Intel Xeon)."]}